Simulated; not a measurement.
{"formula": "LaPd3Ga", "space_group": "Imma", "property": "Bader charges", "method": {"name": "r²SCAN, with Bader's analysis of the density", "program": "our DFT code", "known_error": "In our tests on over 100 crystals, our DFT code's and VASP's mean charges of an element differed by 0.01 e in the median, and by about 0.3 e at most, in perchlorates, where our DFT code's match a calculation with all the electrons."}, "notes": ["Sites are numbered by element in the order of the structure's list, and are given only where an element's atoms differ by 0.05 e or more.", "A Bader charge is not an oxidation state: in a salt it's usually smaller, and in an alloy it also counts how the atoms share the space.", "Our own script averages the atoms' charges, and gives any maximum of the density on a bond between two like atoms of a non-metal or metalloid to those atoms.", "Electrons between the atoms, as in an electride, count as an atom's unless the density has a maximum there."], "values": {"mean_charges_e": {"La": 1.65, "Pd": -0.65, "Ga": 0.3}, "charges_of_unlike_sites_e": {"Pd1": -0.56, "Pd2": -0.7}, "mean_basin_volumes_Å3": {"La": 22.2, "Pd": 21.0, "Ga": 15.1}}, "structure": {"cell": {"a": 5.505, "b": 8.695, "c": 8.378}, "sites": [["La", "4e", 0, 0.25, 0.4645], ["Pd", "4e", 0, 0.25, 0.8479], ["Pd", "8g", 0.25, 0.0062, 0.25], ["Ga", "4a", 0, 0, 0]], "relaxed_in": "r²SCAN", "starting_structure": "a calculated one from the Alexandria database"}, "ground_state": {"method": "r²SCAN", "program": "our DFT code", "energy_above_hull_meV_per_atom": 83, "magnetic_order": "none"}, "run_times": {"this_property": ["Our DFT code, r²SCAN single point with Bader charges (10 atoms, 500 k-points): 75 s on 4 vCPUs (Intel Xeon)."]}}